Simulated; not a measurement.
{"formula": "YAl4Sn", "space_group": "F-43m", "property": "optical response and colour of a metal", "method": {"name": "r²SCAN", "program": "dft", "known_error": "In our tests on 21 metals, its reflectance near 633 nm missed the measured one by 4 percentage points in the median, but by 19 to 28 in copper, TiN and AuAl₂, and in an earlier test by 38 in VN."}, "notes": ["The spectrum is that of independent particles, without local fields or spin–orbit coupling. The free electrons' damping isn't calculated, but taken as 0.1 eV. The transitions between bands are smeared by 0.1 eV, and their lifetimes, which would smooth peaks and dips, are left out.", "A reflectance is a flat surface's at normal incidence, and the colour is that of its mirror reflection in daylight. They and ε are means over polarisations. The film is free-standing and has that mean ε, and the sunlight is AM1.5G. The sphere is far smaller than the wavelength, and a value for a range is a mean over photon energy. The dip is the lowest clear local minimum from 390 to 750 nm, and its place is only rough.", "The lowest plasmon is taken as the first energy at which ε₁ rises through zero with an ε₂ under 2, or under 5 if that zero is sharp. The strongest peak of energy loss can lie far higher. Over 8 eV ε₁ often grazes zero, so the plasmon can be many eV wide, and another zero could have counted. Its energy hasn't been tested against measurement."], "values": {"unscreened_plasma_energy_of_free_electrons_eV": 5.92, "lowest_plasmon_eV": 14.57, "interband_onset_eV": null, "reflectance_percent": {"450 nm": 70, "550 nm": 73, "633 nm": 75, "650 nm": 77}, "permittivity_at_633_nm": {"ε1": -21, "ε2": 26}, "dip_in_reflectance": {"wavelength_nm": 460, "reflectance_percent": 70}, "interband_ε2": {"0.5 eV": 112, "0.75 eV": 61, "1 eV": 64, "1.25 eV": 78, "1.5 eV": 58, "2 eV": 25, "3 eV": 16, "5 eV": 4.6}, "plasmonic_quality_−ε1/ε2_at_633_nm": 0.82, "colour_CIELAB": {"L*": 88, "a*": -1, "b*": 1, "C*": 1}, "sunlight_absorbed_by_an_opaque_piece_percent": 24, "daylight_through_a_10_nm_film_percent": 12, "absorption_of_a_small_sphere_in_water_um2_per_um3": {"400 to 700 nm": 8.1, "700 to 1350 nm": 2.0}, "mean_interband_ε2_from_800_to_2500_nm": 70}, "structure": {"cell": {"a": 7.81}, "sites": [["Y", "4a", 0, 0, 0], ["Al", "16e", 0.625, 0.625, 0.625], ["Sn", "4c", 0.25, 0.25, 0.25]], "relaxed_in": "r²SCAN", "starting_structure": "a calculated one from the Alexandria database"}, "ground_state": {"method": "r²SCAN", "program": "dft", "energy_above_hull_meV_per_atom": 109, "magnetic_order": "none"}, "notes_on_the_results": {"notes": ["With the transitions between bands, the lowest plasmon lies at 14.57 eV, where the mean ε₁ rises through zero and ε₂, with the free electrons' part, is 0.08.", "The mean ε₂ of the transitions between bands is already over 1 at 0.3 eV, the lowest energy that is looked at, so no onset is given. A clear window, in which it stays under 1 just above the plasmon, is looked for only where the plasmon lies under 5 eV.", "The absorption of a small sphere of it in water has no strong, clear peak between 0.5 and 5 eV, but rises to 60 μm² per μm³ by 5 eV. The sphere's plasmon needs ε₁ near −3.5 and a small ε₂."]}, "run_times": {"this_property": ["r²SCAN single point with independent-particle optics (6 atoms, 8×8×8 k-mesh, 60 bands, k·p interpolation between the k-points): 29 s on 4 vCPUs (AMD EPYC)."]}}